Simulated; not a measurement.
{"formula": "YScN2", "space_group": "R-3m", "property": "electronic permittivity and Born charges", "method": {"name": "HSE06 perturbation theory, with the ions held, on the structure from r²SCAN", "program": "dft", "known_error": "In our tests of HSE06 on 19 crystals without moments, the electronic permittivity was typically 2% from the measured one, and at worst 35% too low."}, "notes": ["The indices and the reflectance, at normal incidence, hold well below the gap and above the vibrations, and the polarisability is by Clausius and Mossotti's relation. A single permittivity is a mean over directions, and the single index and the reflectance follow from the mean electronic permittivity. The principal indices are listed lowest first, and the birefringence is their spread.", "Tensors have x along a and y in the plane of a and b, and a Born tensor is that of the atom at its site's listed position, with a row for each direction of the field.", "The structure's stability wasn't tested in HSE06."], "caution": "Some of these results are doubtful; see the notes after them.", "structure": {"cell": {"a": 3.326, "c": 16.288}, "sites": [["Y", "3a", 0, 0, 0], ["Sc", "3b", 0, 0, 0.5], ["N", "6c", 0, 0, 0.2452]], "relaxed_in": "r²SCAN", "starting_structure": "a calculated one from the Materials Project"}, "values": {"electronic_permittivity": 8.31, "refractive_index": 2.88, "principal_refractive_indices": [2.877, 2.877, 2.893], "birefringence": 0.016, "reflectance_below_the_gap": 0.235, "electronic_polarisability_Å3_per_formula_unit": 8.8, "electronic_permittivity_tensor": [[8.28, 0, 0], [0, 8.28, 0], [0, 0, 8.37]], "born_charges_e": [{"site": "Y", "mean": 4.21, "tensor": [[4.09, 0, 0], [0, 4.09, 0], [0, 0, 4.46]]}, {"site": "Sc", "mean": 3.89, "tensor": [[3.99, 0, 0], [0, 3.99, 0], [0, 0, 3.68]]}, {"site": "N", "mean": -4.05, "tensor": [[-4.04, 0, 0], [0, -4.04, 0], [0, 0, -4.07]]}]}, "ground_state": {"method": "r²SCAN", "program": "dft", "energy_above_hull_meV_per_atom": 59, "magnetic_order": "none"}, "notes_on_the_results": {"notes": ["Where the gap without exact exchange is narrow or closed, as it is here, HSE06's electronic permittivity can be far off.", "The remaining notes are on the crystal's structure and ground state.", "In r²SCAN, a gap as narrow as this crystal's is often half the real one, or less."]}, "run_times": {"this_property": ["HSE06 single point (4 atoms, 196 k-points): 8 s on 16 vCPUs (AMD EPYC).", "HSE06 DFPT permittivity and Born charges with their ground state (4 atoms, 196 k-points, 1,728-point k-mesh for the field's response in a reduced basis, 4,224-point k-mesh for the sum of the electric susceptibility, 4×4×4 k-mesh for the exact exchange in that response): 3.8 min on 32 vCPUs (AMD EPYC).", "Together these used 2.1 vCPU-hours."]}}